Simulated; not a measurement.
{"formula": "NbFeAs", "space_group": "Pnma", "property": "relaxed structure and formation energy", "method": {"name": "r²SCAN", "program": "dft", "known_error": "On magnetic metals in our tests, it missed measured formation enthalpies by 0.08 eV per atom and volumes by 2% on average. Its competing phases and elements may have used any of our builds. Put on one zero, their energies agreed within 0.13 meV per atom in nine of ten, but about one magnetic run in fifty ended in another state."}, "notes": ["A learned potential took the relaxation's first steps, and DFT finished it. No distortion of lower symmetry was looked for, except any that an order of spins or orbitals brings, so the crystal may be unstable against one.", "The hull is built from a list of measured and predicted phases of these elements, in the same method. Most of those were relaxed by a learned potential and then loosely by DFT, which in a few left the potential's cell as it was.", "In our tests the cohesive energies of 22 transition metals missed by 0.4 eV per atom on average, and a compound carries its elements' errors in proportion.", "The states at the Fermi level are averaged over about 0.1 eV.", "The formation energy is relative to bcc Nb, ferromagnetic bcc Fe and black As (not its usual form).", "r²SCAN puts the magnetic metals Cr, Fe and Co too low in energy beside many of their compounds, so one that has been made can seem unstable, most of all where that element is among its competing phases. In our tests, the formation energies of CoSb, Co₂P, Zr₂Co, HfCo₂, FeGe, FeSi and Cr₃Si lay about 0.1 to 0.2 eV per atom above measured ones, but those of Pt's alloys with Cr or Fe (CrPt₃, FePt, FePt₃ and Fe₃Pt) lay about as far below.", "r²SCAN can give a metal moments that are too large, or that the real one lacks, and can choose the wrong order."], "caution": "Some of these results are doubtful; see the notes after them.", "structure": {"cell": {"a": 6.429, "b": 3.578, "c": 7.654}, "sites": [["Nb", "4c", 0.0412, 0.25, 0.1642], ["Fe", "4c", 0.1305, 0.25, 0.556], ["As", "4c", 0.2586, 0.25, 0.8618]], "relaxed_in": "r²SCAN", "before_relaxation": {"source": "a calculated one from the Open Quantum Materials Database", "space_group": "Pnma", "cell": {"a": 6.325, "b": 3.749, "c": 7.124}, "sites": [["Nb", "4c", 0.0214, 0.25, 0.1794], ["Fe", "4c", 0.1408, 0.25, 0.5622], ["As", "4c", 0.2733, 0.25, 0.8804]]}}, "values": {"formation_energy_eV_per_atom": -0.393, "energy_above_hull_meV_per_atom": 135, "cohesive_energy_eV_per_atom": 5.05, "band_gap_eV": 0.0, "states_at_fermi_level_per_eV_per_atom": 0.55, "unenhanced_sommerfeld_coefficient_mJ_per_K2_per_mol_of_atoms": 1.31, "density_g_per_cm3": 8.44, "volume_Å3_per_atom": 14.67, "magnetic_order": "antiferromagnetic", "kind_of_order_is_decided_in_this_method": true, "net_moment_μB_per_formula_unit": 0.0, "dimensions_of_bonding": 3, "is_polar": false, "nearest_neighbours_Å": {"Fe–As": 2.43, "Nb–As": 2.64}, "neighbours": {"Nb": "5 As (2 at 2.64, 2 at 2.67 and 1 at 2.70 Å), 6 Fe at 2.89 to 3.13 Å and 6 Nb (2 at 3.13, 2 at 3.47 and 2 at 3.58 Å)", "Fe": "4 As (2 at 2.43, 1 at 2.47 and 1 at 2.48 Å), 2 Fe at 2.60 Å and 6 Nb at 2.89 to 3.13 Å [FeAs₄ tetrahedron, angles 95 to 119°]", "As": "4 Fe (2 at 2.43, 1 at 2.47 and 1 at 2.48 Å) and 5 Nb (2 at 2.64, 2 at 2.67 and 1 at 2.70 Å)"}, "lowest_mixture_of_other_formulas": [{"formula": "NbAs", "space_group": "I4_1md", "share_of_atoms": 0.667, "formation_energy_eV_per_atom": -0.792, "structure_is_from": "the Materials Project"}, {"formula": "Fe", "share_of_atoms": 0.333}], "energy_above_that_mixture_meV_per_atom": 135}, "notes_on_the_results": {"notes": ["Through its 5 As, Nb shares edges with 6 Nb and 6 Fe, and corners with 8 Nb (Nb–As–Nb 137 to 140°) and 8 Fe. Through its 4 As, Fe shares edges with 6 Nb and 2 Fe, and corners with 8 Nb and 8 Fe (Fe–As–Fe 95 to 132°).", "Another structure of this formula, one built by analogy with a form of NbFeSb, in space group F-43m, lies 56 meV per atom below the crystal. That structure has a formation energy of −0.449 eV per atom and 15.1 Å³ per atom, and is listed with 3 atoms in its primitive cell. On its own mesh of k-points, that structure's gap is 1.0 eV in r²SCAN (a full calculation, which looks between those k-points, may find it up to 1 eV narrower, or closed).", "In its magnetic order, a distortion strains the crystal by up to 0.4% and shifts atoms by up to 0.02 Å, which is averaged out in the structure that is given."]}, "run_times": {"relaxation_and_ground_state": ["r²SCAN single point, 2 runs (12 atoms): 16 s (270 k-points, light settings) and 19 s (48 k-points, spin-polarised) on 4 vCPUs (AMD EPYC).", "r²SCAN single point, 23 runs (spin-polarised): from 7 s (12 atoms, 270 k-points, light settings) to 38 s (24 atoms, 240 k-points) on 16 vCPUs (AMD EPYC), summing to 6.8 min.", "r²SCAN relaxation, 9 runs: from 8 s (12 atoms, 224 k-points, 2 steps) to 76 s (24 atoms, 120 k-points, spin-polarised, 7 steps) on 16 vCPUs (AMD EPYC), summing to 6.0 min.", "r²SCAN single point with band energies (24 atoms, 240 k-points, bands at 205 k-points, spin-polarised): 80 s on 16 vCPUs (AMD EPYC).", "Together these used 3.8 vCPU-hours."]}}